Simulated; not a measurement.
{"formula": "CdSiAs2", "space_group": "I-42d", "property": "point defect", "of": {"defect": "As vacancy"}, "method": {"name": "DD-RSH-CAM supercell at one k-point, with the atoms held where r²SCAN left them after a search in PBEsol, and corrected for its size", "program": "VASP 6.6.1, with our DFT code for the band gap and the permittivities, and pydefect 0.10.1 for the correction", "known_error": "Seven anion vacancies' levels were 0.2 eV from measured ones on average."}, "notes": ["Charges from +3 to −3 were calculated, in a supercell of 48 atoms whose images lie 10.8 Å apart. There, at one mean-value k-point, away from Γ, VASP relaxed 21 defect structures with PBEsol, and then, with r²SCAN, the best at each charge that the defect held. A relaxation stops, often at its first step in the second functional, once it is predicted to gain under 4 meV more in the first or 8 meV in the second, and that gain is counted. One that runs out of steps may have up to 50 meV left. The size correction (after Kumagai and Oba) uses a static permittivity of 13.5 to 14.1 by axis.", "Only the nearest neighbours are listed, so longer bonds may be left out."], "caution": "Some of these results are doubtful; see the notes after them.", "structure": {"cell": {"a": 5.918, "c": 10.937}, "sites": [["Cd", "4a", 0, 0, 0], ["Si", "4b", 0, 0, 0.5], ["As", "8d", 0.2905, 0.25, 0.125]], "relaxed_in": "r²SCAN", "starting_structure": "a calculated one from the Materials Project"}, "values": {"host_band_gap_eV": 1.51, "stable_charges": [3, 1, 0, -1], "further_charges_may_be_stable": true, "transition_levels": [{"charges": "+3/+1", "above_valence_band_eV": 0.07, "below_conduction_band_eV": 1.44}, {"charges": "+1/0", "above_valence_band_eV": 0.37, "below_conduction_band_eV": 1.14}, {"charges": "0/-1", "above_valence_band_eV": 0.51, "below_conduction_band_eV": 1.0}]}, "ground_state": {"method": "r²SCAN", "program": "our DFT code", "energy_above_hull_meV_per_atom": 0, "magnetic_order": "none"}, "notes_on_the_results": {"notes": ["VASP then ran DD-RSH-CAM on six of the defect's structures and on the perfect cell, with the atoms held. Those are the states that were stable in r²SCAN or might become so, and the hybrid hasn't tested any other charge. The valence-band top is the perfect cell's highest level, moved by r²SCAN's step from its k-point to the true top, and the gap of 1.5 eV is DD-RSH-CAM's by our DFT code. DD-RSH-CAM's share of exact exchange falls from 100% at short range to 9% at long range, which is the inverse of the crystal's electronic permittivity, and is half way between at 0.4 Å.", "As the Fermi level rises through the gap, the defect's charge goes from +3 to +1, then 0, then −1. (+3/+1) lies 0.07 eV above the valence-band top and 1.44 eV below the conduction-band bottom. It takes more than one electron at once, but there the charge +2 lies 0.01 eV higher, so near that a negative U isn't shown. (+1/0) lies 0.37 eV above the valence-band top and 1.14 eV below the conduction-band bottom. (0/−1) lies 0.51 eV above the valence-band top and 1.00 eV below the conduction-band bottom.", "Counting from the valence-band top, the study from r²SCAN's energies, in HSE06's gap of 1.4 eV, has (+1/0) at 0.24 eV; (0/−1) at 0.48 eV. That puts (+1/0) 1.19 eV and (0/−1) 0.95 eV below HSE06's conduction-band bottom.", "At a charge of +3, its 2 nearest Si (at first 2.37 Å away) move about 0.6 Å outwards, and its 2 nearest Cd (at first 2.65 Å away) move about 0.4 Å outwards. At a charge of +1, its 2 nearest Si (at first 2.37 Å away) move about 0.15 Å inwards, and its 2 nearest Cd (at first 2.65 Å away) move about 0.25 Å outwards. At a charge of 0, with one unpaired electron and 62% of the atoms' spin on two Si and four As, one Cd atom nearby moves 1.7 Å towards the site, and then has 2 Si at 2.75 to 2.82 Å, 2 As at 3.10 Å and 1 Cd at 3.42 Å. At a charge of −1, one Cd atom nearby moves 1.8 Å towards the site, and then has 2 Si at 2.64 to 2.73 Å, 2 As at 3.16 Å and 1 Cd at 3.39 Å.", "That near the valence-band top, and at so high a charge, (+3/+1) may not lie in the gap at all, given the error of the correction for the cell's size.", "The charge 0 is stable by only 0.07 eV, which is within this method's error, so it may not be stable at all.", "The remaining notes are on the crystal's structure and ground state.", "At its size, the gap in r²SCAN is typically 20 to 40% too narrow, by our tests, and can be under half the real one."]}, "run_times": {"this_property": ["Our DFT code, r²SCAN DFPT permittivity and Born charges with their ground state (8 atoms, 147 k-points, 147-point k-mesh for the density and further k-points of its own for the field's response): 89 s on 4 vCPUs (Intel Xeon 6975P-C).", "Our DFT code, RPA@r²SCAN dielectric matrix at one q-point with its ground state (8 atoms, 4 k-points, 799 empty bands, 150 eV screening cutoff): 10 s on 16 vCPUs (AMD EPYC).", "Our DFT code, DD-RSH-CAM single point (8 atoms, 75 k-points): 22 s on 16 vCPUs (AMD EPYC).", "Our DFT code, DD-RSH-CAM's screened stand-in single point with band energies (8 atoms, 75 k-points, bands at 4 k-points): 47 s on 16 vCPUs (AMD EPYC).", "Our DFT code, r²SCAN single point (8 atoms, 75 k-points): 4 s on 4 vCPUs (AMD EPYC).", "Our DFT code, HSE06 single point with band energies (8 atoms, 75 k-points, bands at 4 k-points): 55 s on 16 vCPUs (Intel Xeon).", "Our DFT code, r²SCAN single point with band energies (8 atoms, 5×5×5 k-mesh, bands at 4 k-points): 9 s on 4 vCPUs (AMD EPYC).", "Our DFT code, r²SCAN DFPT Γ-point phonons, permittivity and Born charges with their ground state (8 atoms, 147 k-points, 147-point k-mesh for the density and further k-points of its own for the field's response): 3.1 min on 4 vCPUs (Intel Xeon 6975P-C).", "pydefect, finite-size charge corrections, 29 runs: 2 to 3 s each on 4 vCPUs, summing to 60 s.", "Its runs, timed or not, include those on the perfect crystal, and the semilocal search for the defect's structures."]}}